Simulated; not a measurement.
{"formula": "Ta4AlGeC2", "space_group": "P-6m2", "property": "relaxed structure and formation energy", "method": {"name": "r²SCAN", "program": "dft", "known_error": "On alloys and other crystals with few anions or none in our tests, it missed measured formation enthalpies by 0.05 eV per atom and volumes by 1.5% on average. Its competing phases and elements may have used any of our builds. Put on one zero, their energies agreed within 0.13 meV per atom in nine of ten, but about one magnetic run in fifty ended in another state."}, "notes": ["A learned potential took the relaxation's first steps, and DFT finished it. No distortion of lower symmetry was looked for, except any that an order of spins or orbitals brings, so the crystal may be unstable against one.", "The values with spin–orbit coupling rest on a further run, with no atom moved. All the others leave it out.", "The hull is built from a list of measured and predicted phases of these elements, in the same method. Most of those were relaxed by a learned potential and then loosely by DFT, which in a few left the potential's cell as it was.", "In our tests the cohesive energies of 22 transition metals missed by 0.4 eV per atom on average, and a compound carries its elements' errors in proportion.", "The states at the Fermi level are averaged over about 0.1 eV.", "A label such as Ta1 counts that element's sites, in the structure's order.", "Our list of phases has no other structure of this formula, so none was compared."], "structure": {"cell": {"a": 3.157, "c": 13.175}, "sites": [["Ta", "2g", 0, 0, 0.3494], ["Ta", "2h", "1/3", "2/3", 0.166], ["Al", "1a", 0, 0, 0], ["Ge", "1d", "1/3", "2/3", 0.5], ["C", "2i", "2/3", "1/3", 0.2574]], "relaxed_in": "r²SCAN", "before_relaxation": {"source": "a calculated one from the Open Quantum Materials Database", "space_group": "P-6m2", "cell": {"a": 3.166, "c": 13.294}, "sites": [["Ta", "2g", 0, 0, 0.3478], ["Ta", "2h", "1/3", "2/3", 0.1651], ["Al", "1a", 0, 0, 0], ["Ge", "1d", "1/3", "2/3", 0.5], ["C", "2i", "2/3", "1/3", 0.256]]}}, "values": {"formation_energy_eV_per_atom": -0.54, "energy_above_hull_meV_per_atom": 37, "cohesive_energy_eV_per_atom": 7.36, "band_gap_eV": 0.0, "states_at_fermi_level_per_eV_per_atom": 0.33, "unenhanced_sommerfeld_coefficient_mJ_per_K2_per_mol_of_atoms": 0.77, "density_g_per_cm3": 12.38, "volume_Å3_per_atom": 14.21, "magnetic_order": "none", "formation_energy_with_spin_orbit_eV_per_atom": -0.541, "band_gap_with_spin_orbit_eV": 0.0, "states_at_fermi_level_with_spin_orbit_per_eV_per_atom": 0.34, "dimensions_of_bonding": 3, "is_polar": false, "nearest_neighbours_Å": {"Ta–C": 2.18, "Ta–Ge": 2.69, "Ta–Al": 2.85}, "neighbours": {"Ta1": "3 C at 2.19 Å, 3 Ge at 2.69 Å and 9 Ta (3 at 3.03 and 6 at 3.16 Å)", "Ta2": "3 C at 2.18 Å, 3 Al at 2.85 Å and 9 Ta (3 at 3.03 and 6 at 3.16 Å)", "Al": "6 Ta at 2.85 Å and 6 Al at 3.16 Å [anticuboctahedron]", "Ge": "6 Ta at 2.69 Å [distorted trigonal prism]", "C": "6 Ta (3 at 2.18 and 3 at 2.19 Å) [CTa₆ octahedron]"}, "shortest_distances_of_other_pairs_Å": {"Ge–Ge": 3.16}, "lowest_mixture_of_other_formulas": [{"formula": "Ta3AlC2", "space_group": "P6_3/mmc", "share_of_atoms": 0.707, "formation_energy_eV_per_atom": -0.653, "structure_is_from": "the Materials Project"}, {"formula": "Ta10Ge6C", "space_group": "P-31m", "share_of_atoms": 0.245, "formation_energy_eV_per_atom": -0.458, "structure_is_by_analogy": true}, {"formula": "Ge", "share_of_atoms": 0.038}, {"formula": "TaAl3", "space_group": "I4/mmm", "share_of_atoms": 0.01, "formation_energy_eV_per_atom": -0.369, "structure_is_from": "the Materials Project"}], "energy_above_that_mixture_meV_per_atom": 37}, "notes_on_the_results": {"notes": ["Through its 3 C, each Ta shares edges with 3 Ta, and corners with 9 Ta (Ta–C–Ta 92 to 180°). That count leaves out Al and Ge.", "The formation energy is relative to bcc Ta, fcc Al, diamond Ge and graphite.", "No lower state came from starting with parallel spins."]}, "run_times": {"relaxation_and_ground_state": ["The learned potential PET-MAD, first guess at the structure, which DFT may not use (8 atoms): 11 s on 4 vCPUs (AMD EPYC).", "r²SCAN single point, 5 runs (8 atoms): from 7 s (363 k-points, light settings) to 24 s (1,024 k-points) on 4 vCPUs (AMD EPYC), summing to 72 s.", "r²SCAN relaxation (8 atoms, 432 k-points, 5 steps): 20 s on 4 vCPUs (AMD EPYC).", "r²SCAN relaxation (8 atoms, 1,024 k-points, 5 steps): 13 s on 16 vCPUs (AMD EPYC).", "r²SCAN single point with band energies (8 atoms, 441 k-points, bands at 164 k-points): 26 s on 4 vCPUs (AMD EPYC).", "r²SCAN single point with density of states (8 atoms, 243 k-points, 1,944-point k-mesh for the density of states): 17 s on 4 vCPUs (AMD EPYC).", "r²SCAN+SOC single point with density of states (8 atoms, 243 k-points, 1,944-point k-mesh for the density of states): 14 s on 16 vCPUs (AMD EPYC).", "Together these used 17 vCPU-minutes."]}}